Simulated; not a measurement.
{"formula": "MgPTe3", "space_group": "C2/m", "property": "Seebeck coefficient against doping and temperature", "of": {"carriers": "holes"}, "method": {"name": "Boltzmann equation at a constant relaxation time, on r²SCAN's bands with spin–orbit coupling and without rVV10", "program": "The DFT code and BoltzTraP2 26.3.1", "known_error": "In our only tests with gaps over 1 eV in r²SCAN, on three oxides and TiCoSb, whose gaps reach 2.2 eV, it fell short of all 14 measured coefficients, typically by a third."}, "notes": ["BoltzTraP2 interpolated the bands from 272 k-points that symmetry leaves distinct, and misses further points near the edges by about 1 meV.", "Each mass is that of one parabolic band with as many holes and the same conductivity or Seebeck coefficient. Those are of the holes alone, and count the undoped crystal's own among them.", "The values without an axis are for grains of all orientations side by side. In so low a symmetry the axes are the conductivity's principal ones, which are found anew at each doping and temperature.", "While one sign of carrier conducts, the coefficient depends on how the relaxation time changes with energy, and not on its length. The second set of values has scattering in proportion to the density of states, which in doped crystals missed measurements by more, nearly always falling short, and sometimes had the wrong sign.", "The highest power factor is sought among the dopings of 10¹⁷ to 10²¹ per cm³ that give the coefficient the carriers' own sign, and leave the Fermi level within 0.5 eV of the gap.", "Doping only moves the Fermi level in the static crystal's bands, which is crude at 10²¹ per cm³. Phonon drag and polarons are left out, and whether the crystal can be so doped or so heated isn't calculated.", "The remaining notes are on the crystal's structure and ground state.", "Without spin–orbit coupling, a narrow gap in r²SCAN+rVV10 of a compound of Sb, Te, Hg or Tl can be too wide as well as too narrow."], "caution": "Some of these results are doubtful; see the notes after them.", "values": {"net_doping_per_cm3": [1e+18, 1e+19, 1e+20, 1e+21], "seebeck_coefficient_microvolt_per_K": {"300 K": [549, 353, 175, 52], "600 K": [651, 453, 260, 93], "900 K": [498, 502, 308, 124]}, "seebeck_coefficient_with_scattering_by_density_of_states_microvolt_per_K": {"300 K": [469, 275, 110, -1], "600 K": [574, 377, 187, 29], "900 K": [291, 430, 240, 64]}, "seebeck_coefficient_by_axis_microvolt_per_K": {"best conducting": {"300 K": [552, 356, 175, 42], "600 K": [644, 446, 252, 79], "900 K": [490, 491, 297, 111]}, "second": {"300 K": [541, 346, 172, 68], "600 K": [659, 462, 271, 109], "900 K": [503, 514, 321, 136]}, "third": {"300 K": [557, 361, 183, 42], "600 K": [652, 455, 260, 88], "900 K": [512, 502, 308, 128]}}, "conductivity_over_relaxation_time_1e18_per_ohm_m_s": {"300 K": [0.037, 0.37, 3.5, 25], "600 K": [0.029, 0.29, 2.8, 21], "900 K": [0.028, 0.22, 2.2, 17]}, "conductivity_over_relaxation_time_by_axis_1e18_per_ohm_m_s": {"best conducting": {"300 K": [0.055, 0.55, 5.3, 35], "600 K": [0.043, 0.43, 4.1, 28], "900 K": [0.039, 0.31, 3.0, 22]}, "second": {"300 K": [0.041, 0.41, 3.7, 30], "600 K": [0.033, 0.33, 3.2, 26], "900 K": [0.032, 0.26, 2.6, 21]}, "third": {"300 K": [0.015, 0.15, 1.5, 10], "600 K": [0.012, 0.12, 1.2, 8.4], "900 K": [0.012, 0.094, 0.91, 6.9]}}, "undoped_seebeck_coefficient_microvolt_per_K": {"600 K": -248, "900 K": -229}, "undoped_seebeck_coefficient_with_scattering_by_density_of_states_microvolt_per_K": {"600 K": -563, "900 K": -402}, "undoped_seebeck_coefficient_by_axis_microvolt_per_K": {"best conducting": {"600 K": -225, "900 K": -230}, "second": {"600 K": -327, "900 K": -273}, "third": {"600 K": -119, "900 K": -84}}, "undoped_conductivity_over_relaxation_time_1e18_per_ohm_m_s": {"600 K": 0.00036, "900 K": 0.019}, "undoped_conductivity_over_relaxation_time_by_axis_1e18_per_ohm_m_s": {"best conducting": {"600 K": 0.00051, "900 K": 0.027}, "second": {"600 K": 0.00041, "900 K": 0.024}, "third": {"600 K": 0.00016, "900 K": 0.0073}}, "undoped_carriers_of_each_sign_per_cm3": {"600 K": 4600000000000000.0, "900 K": 2.9e+17}, "fermi_level_below_the_valence_band_top_eV": {"300 K": [-0.1, -0.03, 0.04, 0.18], "600 K": [-0.26, -0.14, -0.02, 0.16], "900 K": [-0.45, -0.28, -0.09, 0.12]}, "conductivity_mass_in_electron_masses": {"300 K": [0.76, 0.77, 0.81, 1.1], "600 K": [0.96, 0.96, 1.0, 1.4], "900 K": [1.3, 1.3, 1.3, 1.7]}, "seebeck_mass_in_electron_masses": {"300 K": [1.5, 1.6, 1.7, 1.8], "600 K": [1.7, 1.7, 1.7, 1.6], "900 K": [1.7, 1.7, 1.7, 1.6]}, "highest_power_factor_over_relaxation_time_1e10_W_per_m_K2_s": {"300 K": 11, "600 K": 24, "900 K": 30}, "doping_at_that_power_factor_per_cm3": {"300 K": 2e+20, "600 K": 3e+20, "900 K": 5e+20}, "seebeck_coefficient_at_that_power_factor_microvolt_per_K": {"300 K": 128, "600 K": 166, "900 K": 183}, "gap_of_these_bands_eV": 1.04}, "structure": {"cell": {"a": 6.957, "b": 12.052, "c": 7.622, "beta": 107.27}, "sites": [["Mg", "4g", 0, 0.1668, 0], ["P", "4i", 0.4499, 0, 0.8452], ["Te", "4i", 0.2465, 0, 0.2532], ["Te", "8j", 0.2501, 0.3322, 0.2536]], "relaxed_in": "r²SCAN+rVV10", "starting_structure": "a guess, made by putting other elements into another crystal's structure, and relaxing or resizing it with learned potentials"}, "ground_state": {"method": "r²SCAN+rVV10", "program": "dft", "energy_above_hull_meV_per_atom": 52, "magnetic_order": "none"}, "notes_on_the_results": {"notes": ["The undoped crystal's own electrons and holes change the coefficient by 10 μV/K or more up to 10¹⁸ per cm³ at 900 K, and the second set's often at heavier doping and lower temperature too. Those values hang on the gap, and on giving electrons and holes the same relaxation time. r²SCAN usually makes a gap too narrow. HSE06 gives these bands a gap of 1.44 eV.", "The bands have a gap of 1.04 eV, against a gap of 1.07 eV without spin–orbit coupling.", "Within 0.3 eV of their top, the valence bands have maxima at a point near k = (0.33, 1, −0.27) (2 valleys) and at the zone-boundary point k = (0, 0, 0.5) (one valley, 0.09 eV lower). Here k is in the reciprocal axes of the conventional cell. Valleys with a barrier of under 15 meV between them count as one.", "The undoped values hang on the gap, and the coefficient above all on the assumption that electrons and holes have the same relaxation time. At 600 K they hold only for a perfect crystal, since a real one's defects can outnumber so few carriers. At 300 K the gap is too wide for the sums to give them."]}, "run_times": {"this_property": ["r²SCAN single point, 2 runs (10 atoms): 7 s (40 k-points) and 15 s (135 k-points) on 4 vCPUs (AMD EPYC).", "r²SCAN single point with band energies (10 atoms, 40 k-points, bands at 78 k-points): 13 s on 16 vCPUs (AMD EPYC).", "r²SCAN single point with band energies, 2 runs (10 atoms, 40 k-points): 14 s (bands at 27 k-points) and 22 s (bands at 56 k-points) on 4 vCPUs (AMD EPYC).", "r²SCAN+SOC single point with band energies, 3 runs (10 atoms, 40 k-points): from 15 s (bands at 46 k-points) to 40 s (bands at 153 k-points) on 16 vCPUs (AMD EPYC), summing to 78 s.", "BoltzTraP2, band interpolation and Boltzmann transport (10 atoms, 8 bands, 272 irreducible k-points): 5 s on 4 vCPUs (Intel Xeon).", "BoltzTraP2, band interpolation and search for valleys (10 atoms, 8 bands, 272 irreducible k-points): 3 s on 4 vCPUs (Intel Xeon).", "Together these used 29 vCPU-minutes."]}}